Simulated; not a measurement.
{"formula": "Sc3MoO6", "space_group": "R-3", "property": "altermagnetism and spin splitting", "method": {"name": "r²SCAN+U (U = 2.7 eV on Mo)", "program": "our DFT code", "known_error": "Its classing of a given order agreed with a second analysis for all 137 antiferromagnets in our tests, so it is as sure as the calculated order and structure."}, "notes": ["These values belong to the calculated collinear order, which may well not be the real one, and another order would have others.", "The remaining notes are on the crystal's structure and ground state.", "The gap in r²SCAN+U may be too narrow, but a U on Mo or W can also open a gap in a crystal that is really a metal.", "r²SCAN+U can choose the wrong magnetic order, or give one to a crystal that really has none.", "In r²SCAN+U, our DFT code puts Mo₂O₃, of which our lists have no measured sample, 0.2 eV per Mo below a mixture of Mo and MoO₂, while VASP, whose U acts on differently defined d orbitals, puts it 0.1 above. So the energy of a reaction in which trivalent Mo changes its valence is unsure by a few tenths of an eV per Mo, which can bear on the energy above the hull."], "structure": {"cell": {"a": 8.915, "c": 10.51}, "sites": [["Sc", "18f", 0.0403, 0.2658, 0.2083], ["Mo", "3a", 0, 0, 0], ["Mo", "3b", 0, 0, 0.5], ["O", "18f", 0.0213, 0.218, 0.4005], ["O", "18f", 0.0272, 0.1875, 0.8674]], "relaxed_in": "r²SCAN+U (U = 2.7 eV on Mo)", "starting_structure": "a calculated one from the Alexandria database"}, "values": {"is_altermagnet": false, "largest_spin_moment_within_a_sphere_μB": 1.74}, "ground_state": {"method": "r²SCAN+U", "program": "our DFT code", "energy_above_hull_meV_per_atom": 18, "magnetic_order": "antiferromagnetic"}, "notes_on_the_results": {"notes": ["In the calculated order, spins are opposed in half of the Mo1–Mo2 pairs at 5.25 Å and in half at 5.44 Å. An element's sites are numbered as they come in the structure. The real crystal's pattern can be another.", "It isn't an altermagnet, since a translation takes one spin's atoms to the other's, which makes the two spins' bands the same at every k-point. None of the orders that were searched is one."]}}